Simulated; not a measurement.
{"formula": "Ba2UNbO6", "space_group": "C2/m", "property": "electric field gradients and quadrupole couplings", "method": {"name": "r²SCAN+U (U = 1 eV on uranium)", "program": "dft", "known_error": "In our tests on 74 crystals, none a known magnet or with a U, 83 quadrupole couplings lay typically 10% from the measured ones, but small ones can be far off, and in four salts with nearly degenerate d orbitals Fe's Mössbauer splittings were mostly 1.6 to 3 times too large."}, "notes": ["The gradients are for atoms at rest. Vzz is the tensor's principal value of largest size. A coupling is the size of eQVzz/h, for the isotope's tabulated quadrupole moment Q (Stone, IAEA, INDC(NDS)-0833, 2021). A site's number counts its element's sites in the structure's order.", "Spin–orbit coupling is left out, which can move the gradients at and beside U. In our tests it moved some heavy elements' by next to nothing, and Bi's in Bi₂Se₃ by over half.", "The gradients are those of the magnetic state, whose order, uneven filling of the orbitals or slight distortion can give a site a gradient or an asymmetry that the structure's symmetry forbids. Where it makes a site's atoms differ, the largest is given. An NQR line leaves out the hyperfine field of that order, which would split it.", "The remaining notes are on the crystal's structure and ground state.", "The ground state's moments on uranium are the spins alone, without the orbital moments that spin–orbit coupling brings. The real moments on uranium, and their order, may be quite different, or they may vanish.", "r²SCAN+U can choose the wrong magnetic order, or give one to a crystal that really has none."], "caution": "Some of these results are doubtful; see the notes after them.", "values": {"sites": {"Ba": {"Vzz_1e21_V_per_m2": 2.15, "asymmetry": 0.82, "isotope": "137Ba", "quadrupole_coupling_size_MHz": 12.2, "highest_NQR_line_MHz": 6.77}, "U": {"Vzz_1e21_V_per_m2": null}, "Nb": {"Vzz_1e21_V_per_m2": 1.99, "asymmetry": 0.2, "Vzz_axis": "at 48° to its shortest bond (to O)", "isotope": "93Nb", "quadrupole_coupling_size_MHz": 15.4, "highest_NQR_line_MHz": 2.56}, "O1": {"Vzz_1e21_V_per_m2": -0.79, "asymmetry": 0.35, "isotope": "17O", "quadrupole_coupling_size_MHz": 0.486, "highest_NQR_line_MHz": 0.143}, "O2": {"Vzz_1e21_V_per_m2": -0.84, "asymmetry": 0.15, "isotope": "17O", "quadrupole_coupling_size_MHz": 0.521, "highest_NQR_line_MHz": 0.156}}}, "structure": {"cell": {"a": 10.436, "b": 6.017, "c": 6.093, "beta": 125.15}, "sites": [["Ba", "4i", 0.2477, 0, 0.7439], ["U", "2a", 0, 0, 0], ["Nb", "2d", 0, 0.5, 0.5], ["O", "4i", 0.2613, 0, 0.2205], ["O", "8j", 0.0234, 0.2607, 0.2867]], "relaxed_in": "r²SCAN+U (U = 1 eV on uranium)", "starting_structure": "a calculated one, made by putting other elements into a structure from the Materials Project or the Crystallography Open Database and relaxing it with the learned potential PET-OMat"}, "ground_state": {"method": "r²SCAN+U", "program": "dft", "energy_above_hull_meV_per_atom": 51, "magnetic_order": "ferromagnetic"}, "notes_on_the_results": {"notes": ["In 10²¹ V/m², Vzz comes out as −3.26 (asymmetry 0.81) at U. That isn't given as a value, since the f shell may be partly filled, and this calculation can't be relied on for which of its orbitals are filled.", "By Löwdin's projections, Nb's d orbitals hold 3.25 electrons, and dxy + dx²−y² − (dxz + dyz)/2 − dz² is +0.10, with z along the axis of Vzz. These counts move charge from anions to cations, so they compare only between sites with like neighbours, and to about 0.03 electron. A positive imbalance makes Vzz more positive, but uneven p orbitals, which aren't counted, often outweigh it.", "At Ba, O1 and O2, a coarser mesh of k-points may change the gradient by up to a quarter, or by 0.04 × 10²¹ V/m² where it is small.", "Where the asymmetry is near 1, Vzz's sign and axis say little.", "The remaining notes are on the crystal's structure and ground state.", "The electrons with a U may settle in several states, and this is the lowest that a search found in this cell.", "The crystal comes out as a metal with its U, which suits insulators: a U favours moments, and an order of charges or orbitals that would open a gap can be missed."]}, "run_times": {"this_property": ["r²SCAN+U single point with electric field gradients, 2 runs (10 atoms, spin-polarised): 57 s (1,296 k-points) and 85 s (14×14×14 k-mesh) on 16 vCPUs (AMD EPYC).", "r²SCAN+U single point (10 atoms, 8×8×8 k-mesh, spin-polarised): 25 s on 16 vCPUs (AMD EPYC).", "Together these used 45 vCPU-minutes."]}}